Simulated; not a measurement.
{"material": "amorphous SiO₂/largely crystalline HfO₂ with an oxide layer of 50% Dy and 50% P", "family": "dipole layers between amorphous silica and largely crystalline hafnia", "design": {"dopant": "Dy", "codopant": "P", "share": 50}, "added_cations_1e14_per_cm2": {"Dy": 3.63, "P": 3.63}, "method": "Learned potentials made this structure. NEP89 quenched the two films, and PET-MAD relaxed them, and then, with every mass set to 25 u, melted the middle of the stack at 5000 K, held it at 3200 K for 4.5 ps, cooled it to 1400 K in 9 ps and then to 100 K, and relaxed it. r²SCAN in our DFT code at 500 eV (PAW, Γ point, dipole correction) then relaxed it for up to 12 steps, towards 0.12 eV/Å. Atoms tagged 0 stayed where the potentials put them, and those tagged 2 moved as one body. The undoped stacks' and crystalline oxides' values were calculated beforehand in our DFT code, with the same PAW files. A threshold shift is the vacuum step of a blank, which is the same stack with a layer of HfO₂, less this stack's. The learned potential is poor for open 4f shells, so it melted Y in place of Dy, and only the DFT relaxation tells the two apart. There Dy is trivalent, with its 4f electrons held in the core, so their levels are left out of the gap. In trials with P alone, no chain of bonds joined the silica to the hafnia in 3 of 16 cells. The shift of such a cell is that of two separate faces with the oxide between them, and not of a bonded gate stack.", "check_against_measurements": "This method missed its check: for six elements, differences between mean shifts were 0.32 V off, where 0.25 was allowed and predicting no change gives 0.44. That supports a large change's direction, and not its size. The other quantities are unchecked. Measured with Dy alone, in other stacks: about −0.25 V from a 1 nm cap, of which an unknown share reached the interface (Van Elshocht et al., Journal of Vacuum Science and Technology B 27, 209, 2009). No measured shift was compared for P.", "limits": "There is no silicon channel, gate metal or fixed charge, and the layer was put at the interface by hand. The potentials have no explicit long-range electrostatics. PET-MAD's energies favour large dipoles more than r²SCAN's do, so it probably exaggerates differences between layers. The slab's free faces can set its gap. The melt's height is fixed by an assumed volume for each oxide, which the added thickness mostly repeats.", "note": "This is one small glass. Its step scatters from glass to glass by 0.6 to 1.2 V, depending on the layer, so only the mean of many is a prediction. A state's shares are as our DFT code divides it among the atoms, and another division would give other shares.", "caution": "Some of these results are doubtful; see the notes after them.", "zero_of_the_shifts": "The blank only adds HfO₂ to HfO₂, which should shift nothing, yet its vacuum step lies 0.26 ± 0.05 V from that of the stack with no layer, for an unknown cause. So the zero of these shifts is unsure by about that much, and those from the blank were mostly more negative than the measured ones. This layer's mean shift is negative from the blank and positive from the stack with no layer, so the calculation doesn't show which way it moves a threshold.", "threshold_shift_of_all_cells_V": {"mean": -0.204, "standard_error": 0.08, "cells": 128, "mean_from_the_stack_with_no_layer": 0.061}, "r2SCAN": {"vacuum_step_hafnia_less_silica_eV": -2.211, "slab_gap_eV": 3.796, "highest_filled_state_shares": {"O": 0.95, "Si": 0.04, "Hf": 0.0, "P": 0.0, "Dy": 0.01}, "lowest_empty_state_shares": {"O": 0.39, "Si": 0.0, "Hf": 0.61, "P": 0.0, "Dy": 0.0}, "threshold_shift_V": 0.208, "largest_force_left_eV_per_angstrom": 0.063, "dopants": {"Dy": {"effective_coordination_number": 4.63, "oxygen_bond_angstrom": 2.232, "share_of_its_oxygens_on_Si": 0.38, "share_of_its_oxygens_on_Hf": 0.48}, "P": {"effective_coordination_number": 3.95, "oxygen_bond_angstrom": 1.541, "share_of_its_oxygens_on_Si": 0.06, "share_of_its_oxygens_on_Hf": 0.62}}, "Si_O_Si_bridges": 44, "oxygens_on_one_Si": 8, "O_O_bonds": 0}, "structure_from_the_learned_potentials": {"cell_angstrom": [10.5, 10.5, 30.0], "elements": "O O Si O Si Si Si O O O O Si O O O O O O O Si O Si O Si O Si Si O O Si O Si O O O O O Si O O Si O Si Si O O Si O O O O Si Si O O O Si O Si O O O O O O O O Si O Si Si O Hf O O Hf O Hf O O Hf O Hf O O O O O Hf Hf O O Hf O O O O Hf O O Hf O O O O O O O Hf Hf O O O O Hf O Hf O Hf Hf O O Hf Hf Hf O O Hf O O Hf O Hf O O O O Hf O Hf O O O O O O P O O Dy O O Dy O O O O O P O O Dy O O Dy O P P", "tags": "011100011011011010010101011011011011110001000101111110110001100010011101221111111222212112211211212112111122122121222221122211212222211122112121111111111111111111111111", "positions_angstrom": [[1.367, 3.552, 9.206], [0.366, 5.0, 11.221], [6.786, 5.044, 9.696], [3.54, 5.57, 11.456], [2.68, 0.043, 7.411], [1.785, 3.06, 7.71], [7.221, 2.867, 6.095], [4.182, 0.449, 13.093], [8.305, 0.141, 11.531], [1.906, 1.447, 7.643], [5.97, 9.604, 11.596], [5.515, 9.976, 13.122], [5.672, 4.278, 8.798], [8.345, 9.06, 13.664], [5.432, 6.714, 12.777], [3.459, 10.0, 8.757], [3.798, 4.063, 13.717], [0.466, 3.497, 6.785], [2.461, 7.602, 8.737], [0.201, 1.988, 13.152], [6.526, 1.433, 5.694], [5.257, 7.145, 14.291], [8.234, 2.994, 7.447], [6.988, 10.489, 10.609], [9.153, 5.465, 6.717], [4.726, 6.657, 11.331], [8.246, 0.102, 13.156], [6.089, 9.77, 6.928], [6.398, 1.483, 10.526], [6.354, 2.852, 11.434], [8.081, 5.749, 9.035], [0.959, 8.978, 11.113], [0.017, 2.432, 11.569], [5.876, 3.805, 6.308], [1.574, 1.135, 13.371], [1.282, 7.396, 11.346], [5.955, 6.222, 10.408], [0.977, 3.555, 10.818], [10.291, 7.312, 8.03], [7.688, 7.738, 7.505], [4.943, 3.433, 7.618], [10.445, 9.289, 12.345], [8.811, 6.591, 7.838], [9.366, 3.856, 6.565], [3.839, 0.305, 6.263], [3.988, 8.012, 10.83], [5.399, 0.698, 6.66], [2.324, 3.29, 11.652], [0.287, 3.142, 14.28], [9.758, 6.831, 12.878], [2.505, 9.268, 14.138], [9.795, 8.323, 13.531], [0.644, 6.203, 12.272], [5.242, 8.067, 8.718], [7.335, 3.942, 10.733], [1.51, 5.755, 13.587], [3.756, 8.474, 9.289], [8.5, 3.417, 5.175], [6.584, 8.789, 8.095], [4.806, 3.324, 11.299], [10.427, 8.344, 14.991], [1.533, 9.385, 7.114], [3.312, 3.668, 7.408], [7.314, 9.8, 9.144], [6.71, 0.412, 13.756], [0.505, 9.265, 9.507], [5.182, 1.82, 7.85], [2.564, 10.402, 13.038], [6.611, 2.794, 12.996], [3.637, 4.082, 12.085], [1.046, 8.33, 8.293], [2.233, 9.935, 11.491], [8.476, 9.695, 23.29], [4.978, 0.63, 24.818], [4.952, 7.02, 20.851], [1.21, 0.073, 19.158], [1.345, 7.017, 20.346], [2.438, 5.266, 15.234], [8.409, 9.293, 21.258], [2.011, 6.804, 16.611], [0.001, 3.142, 20.7], [10.224, 5.562, 23.009], [1.472, 4.443, 23.294], [3.226, 0.307, 23.006], [3.224, 5.554, 23.0], [7.591, 8.653, 16.921], [10.226, 0.312, 22.998], [6.709, 4.689, 19.368], [1.52, 5.931, 18.386], [6.726, 7.03, 24.391], [1.474, 0.629, 24.819], [7.254, 1.755, 19.195], [4.956, 0.274, 19.426], [1.471, 3.071, 24.769], [3.775, 0.876, 16.063], [8.933, 0.911, 17.263], [4.971, 3.072, 24.773], [4.842, 5.722, 19.26], [3.224, 3.028, 22.812], [3.338, 7.088, 18.849], [6.622, 3.18, 20.672], [8.473, 5.882, 24.825], [3.131, 4.536, 19.139], [1.608, 4.185, 21.282], [1.705, 1.779, 17.357], [1.656, 1.831, 20.277], [10.224, 8.285, 22.812], [6.725, 8.284, 22.808], [6.771, 8.177, 20.73], [10.226, 7.032, 24.397], [4.975, 5.881, 24.814], [8.418, 6.833, 20.393], [10.226, 3.036, 22.811], [0.002, 4.562, 19.3], [3.226, 7.027, 24.387], [3.225, 8.28, 22.804], [10.227, 1.779, 24.392], [6.727, 0.311, 23.001], [6.726, 1.777, 24.396], [3.221, 3.102, 20.573], [8.541, 3.862, 21.058], [8.476, 0.629, 24.818], [1.475, 9.694, 23.29], [3.226, 1.777, 24.397], [8.666, 5.386, 18.882], [4.928, 4.309, 21.108], [8.475, 8.324, 24.764], [3.102, 8.138, 20.594], [4.974, 8.322, 24.762], [8.477, 3.071, 24.766], [4.975, 4.439, 23.294], [6.726, 5.558, 23.002], [8.476, 4.446, 23.296], [5.079, 9.556, 21.094], [4.988, 1.816, 20.673], [10.076, 9.411, 19.186], [1.477, 8.322, 24.763], [4.976, 9.693, 23.29], [3.183, 9.874, 19.383], [10.106, 8.11, 20.653], [1.477, 5.881, 24.82], [1.37, 9.482, 21.084], [6.72, 3.032, 22.815], [10.072, 6.817, 18.242], [5.085, 9.169, 17.361], [5.246, 5.505, 17.216], [6.472, 5.312, 16.313], [9.389, 1.11, 13.686], [5.32, 8.78, 14.219], [10.48, 2.839, 16.329], [8.765, 3.271, 17.899], [9.766, 1.596, 19.486], [9.867, 8.684, 17.0], [1.126, 4.571, 16.729], [1.378, 9.618, 17.385], [6.715, 9.65, 19.093], [7.806, 5.596, 17.027], [3.872, 6.765, 15.0], [3.208, 1.973, 16.971], [3.452, 3.302, 16.223], [6.43, 6.432, 15.191], [5.192, 2.515, 14.541], [6.438, 3.929, 15.694], [3.972, 1.888, 18.355], [3.011, 8.782, 16.124], [6.337, 7.357, 18.71], [6.435, 8.664, 17.858], [8.612, 1.821, 18.432]]}, "structure_after_r2SCAN": {"cell_angstrom": [10.5, 10.5, 30.0], "elements": "O O Si O Si Si Si O O O O Si O O O O O O O Si O Si O Si O Si Si O O Si O Si O O O O O Si O O Si O Si Si O O Si O O O O Si Si O O O Si O Si O O O O O O O O Si O Si Si O Hf O O Hf O Hf O O Hf O Hf O O O O O Hf Hf O O Hf O O O O Hf O O Hf O O O O O O O Hf Hf O O O O Hf O Hf O Hf Hf O O Hf Hf Hf O O Hf O O Hf O Hf O O O O Hf O Hf O O O O O O P O O Dy O O Dy O O O O O P O O Dy O O Dy O P P", "tags": "011100011011011010010101011011011011110001000101111110110001100010011101221111111222212112211211212112111122122121222221122211212222211122112121111111111111111111111111", "positions_angstrom": [[1.367, 3.552, 9.206], [0.306, 4.958, 11.153], [6.788, 5.053, 9.674], [3.539, 5.536, 11.291], [2.68, 0.043, 7.411], [1.785, 3.06, 7.71], [7.221, 2.867, 6.095], [4.186, 0.476, 13.036], [8.282, 0.232, 11.514], [1.906, 1.447, 7.643], [5.979, 9.645, 11.563], [5.518, 10.01, 13.08], [5.672, 4.278, 8.798], [8.312, 9.074, 13.57], [5.401, 6.659, 12.687], [3.459, 10.0, 8.757], [3.823, 4.124, 13.608], [0.466, 3.497, 6.785], [2.461, 7.602, 8.737], [0.207, 1.963, 13.046], [6.526, 1.433, 5.694], [5.306, 7.146, 14.179], [8.234, 2.994, 7.447], [6.989, 10.522, 10.573], [9.153, 5.465, 6.717], [4.71, 6.642, 11.244], [8.229, 0.14, 13.132], [6.089, 9.77, 6.928], [6.389, 1.5, 10.405], [6.371, 2.835, 11.346], [8.081, 5.749, 9.035], [0.963, 8.979, 11.073], [0.017, 2.349, 11.459], [5.876, 3.805, 6.308], [1.567, 1.112, 13.338], [1.261, 7.39, 11.262], [5.964, 6.25, 10.347], [0.953, 3.526, 10.783], [10.291, 7.312, 8.03], [7.688, 7.738, 7.505], [4.943, 3.433, 7.618], [10.393, 9.301, 12.233], [8.811, 6.591, 7.838], [9.366, 3.856, 6.565], [3.839, 0.305, 6.263], [3.984, 8.027, 10.829], [5.399, 0.698, 6.66], [2.295, 3.287, 11.636], [0.317, 3.209, 14.062], [9.656, 6.819, 12.676], [2.554, 9.263, 14.087], [9.728, 8.298, 13.358], [0.576, 6.201, 12.146], [5.242, 8.067, 8.718], [7.341, 3.956, 10.702], [1.49, 5.802, 13.433], [3.756, 8.474, 9.289], [8.5, 3.417, 5.175], [6.584, 8.789, 8.095], [4.806, 3.27, 11.275], [10.46, 8.243, 14.752], [1.533, 9.385, 7.114], [3.312, 3.668, 7.408], [7.314, 9.8, 9.144], [6.7, 0.424, 13.766], [0.505, 9.265, 9.507], [5.182, 1.82, 7.85], [2.582, 10.401, 12.996], [6.699, 2.73, 12.887], [3.629, 4.081, 11.985], [1.046, 8.33, 8.293], [2.238, 9.921, 11.463], [8.612, 9.719, 22.915], [5.114, 0.655, 24.442], [5.09, 7.066, 20.521], [1.327, 0.121, 18.837], [1.535, 7.054, 20.055], [2.461, 5.305, 15.031], [8.556, 9.316, 20.897], [1.967, 6.883, 16.396], [0.132, 3.152, 20.352], [10.359, 5.587, 22.634], [1.607, 4.468, 22.919], [3.362, 0.331, 22.631], [3.36, 5.579, 22.624], [7.751, 8.732, 16.599], [10.362, 0.336, 22.623], [6.811, 4.743, 19.068], [1.625, 5.965, 18.148], [6.862, 7.055, 24.016], [1.61, 0.653, 24.444], [7.299, 1.776, 18.845], [5.123, 0.326, 19.089], [1.607, 3.096, 24.394], [3.97, 1.024, 15.929], [8.996, 0.97, 16.934], [5.106, 3.097, 24.397], [4.956, 5.78, 18.941], [3.359, 3.053, 22.437], [3.496, 7.193, 18.475], [6.724, 3.208, 20.324], [8.609, 5.907, 24.45], [3.234, 4.633, 18.816], [1.739, 4.201, 20.913], [1.794, 1.83, 17.103], [1.75, 1.862, 19.951], [10.36, 8.31, 22.437], [6.86, 8.308, 22.433], [6.927, 8.202, 20.377], [10.361, 7.057, 24.022], [5.111, 5.906, 24.439], [8.5, 6.834, 20.146], [10.362, 3.06, 22.436], [0.129, 4.571, 18.971], [3.362, 7.052, 24.012], [3.361, 8.305, 22.428], [10.362, 1.804, 24.017], [6.862, 0.336, 22.626], [6.862, 1.802, 24.021], [3.349, 3.12, 20.188], [8.662, 3.907, 20.67], [8.612, 0.654, 24.443], [1.611, 9.719, 22.915], [3.361, 1.802, 24.022], [8.769, 5.378, 18.65], [5.029, 4.334, 20.745], [8.61, 8.349, 24.389], [3.268, 8.221, 20.226], [5.11, 8.347, 24.386], [8.613, 3.095, 24.391], [5.11, 4.464, 22.918], [6.862, 5.583, 22.627], [8.611, 4.471, 22.921], [5.195, 9.595, 20.719], [5.122, 1.834, 20.381], [10.194, 9.478, 18.88], [1.613, 8.347, 24.388], [5.112, 9.718, 22.915], [3.33, 9.957, 18.996], [10.236, 8.098, 20.256], [1.613, 5.906, 24.445], [1.528, 9.515, 20.72], [6.856, 3.057, 22.44], [10.168, 6.91, 18.163], [5.267, 9.308, 17.09], [5.412, 5.498, 16.958], [6.645, 5.334, 16.068], [9.408, 1.115, 13.664], [5.324, 8.775, 14.124], [10.536, 2.863, 16.09], [8.821, 3.313, 17.635], [9.821, 1.614, 19.173], [10.016, 8.65, 16.738], [1.173, 4.601, 16.494], [1.468, 9.682, 17.076], [6.918, 9.711, 18.79], [7.98, 5.642, 16.772], [3.96, 6.75, 14.948], [3.296, 2.096, 16.781], [3.515, 3.426, 16.055], [6.566, 6.47, 14.977], [5.254, 2.56, 14.406], [6.609, 3.954, 15.451], [4.014, 2.051, 18.194], [3.165, 8.757, 16.034], [6.473, 7.432, 18.361], [6.614, 8.758, 17.55], [8.679, 1.848, 18.117]]}, "notes_on_the_results": {"known_limit": "Where our DFT code holds a lanthanide's 4f shell in the core, it uses pslibrary's PAW files with an added f projector. That projector was set by agreement with VASP, so a repeat in VASP isn't wholly independent. "}, "run_times": ["melt and quench of 2 cells with the learned potential PET-MAD, 64 runs (168 atoms): 2,572 to 6,268 s each on 4 vCPUs (AMD EPYC, Intel Xeon).", "r²SCAN relaxation in our DFT code, 128 runs (168 atoms): 143 to 1,090 s each on 16 vCPUs (AMD EPYC, Intel Xeon).", "HSE06 single point in our DFT code, 4 runs (168 atoms): 658 to 1,428 s each on 16 vCPUs (AMD EPYC, Intel Xeon)."]}